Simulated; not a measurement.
{"step": "CoH(PF2)(PF3)2* → Co(PF2)(PF3)2* + H*", "face": "CoAl(110)", "about": "Part of a network of reactions for the thermal atomic layer deposition of CoAl on itself. The slab was cut from the crystal at rev-vdW-DF2's lattice (a = 2.839 Å), and is 6.2 Å thick, with its lowest 50% of atoms held and Al and Co outermost. It's the face that NiAl and RhAl have lowest in rev-vdW-DF2, and its surface energy is 5% above that of CoAl's own lowest, (210), at the middle of the film's range of chemical potentials. In rev-vdW-DF2's tests of this slab with Cl, CO and an adatom, a finer k-mesh than the energies' moved an energy of adsorption by up to 0.02 eV (0.8%), a wider cell (where the site was the same) by 0.006 eV (0.3%), and more held layers by 0.04 eV (1.9%), where the percentages are of those energies' mean size. The clean slab has no moment in rev-vdW-DF2, but r²SCAN+rVV10 has a magnetic state that is 41 meV an atom lower, which isn't used.", "method": "Plane-wave PAW DFT in our DFT code. rev-vdW-DF2 made the structures and vibrations, from starts that learned potentials proposed, and r²SCAN+rVV10, optB88-vdW and RPBE are single points on those structures. optB88-vdW is close kin to rev-vdW-DF2, so their agreement shows little, and RPBE has no dispersion, so it binds large fragments too weakly. A star marks what is adsorbed. Each fragment is alone in its cell on a clean face, where a film that grows is crowded and rough. Energies are electronic, with no zero-point energy unless they say so. The slab is Al56Co56, with its lowest 56 atoms held, in a cell of 1.60 nm² by 25 Å, with a dipole correction. Its k-mesh is 2×2 shifted for structures and 2×2 shifted for energies, which are extrapolated from a Gaussian smearing of 0.2 eV. Each energy had a search for lower electronic states. rev-vdW-DF2's also tested for a magnet, and the other methods have spin only where it found one. Wavenumbers are with the slab held still, so by the reduced mass the stretch of a bond to one of its atoms is too low, by up to about half where that atom is much the lighter. Reactants and products are each at their lowest found, and apart, from runs that aren't among those timed here. Atoms count as bonded within 1.22 times the sum of their covalent radii plus 0.1 Å, and hollows of different stacking aren't told apart.", "search": "The learned potential PET-MAD began 18 scans and 40 guesses with the bonds half made, and refined the lowest, which it also tried at 24 other places. Another learned potential climbed from 32 copies of the lowest tops. DFT tried 4 of the lowest paths, and a lower one may exist. Moves between sites and conformers are taken to be faster than the step. One calculator jumped between all these structures, which is the likely cause of any warning on its trajectory's energy.", "known_errors": ["Against 15 barriers of small molecules on Ru, Rh, Ir and NiAl, derived from measurements (three are those of functionals that match molecular beams, one of them RPBE), the mean absolute error was 0.41 eV (46% of the mean size) in rev-vdW-DF2, 0.50 (55%) in r²SCAN+rVV10, 0.35 (39%) in optB88-vdW and 0.16 (18%) in RPBE. On average rev-vdW-DF2 put the 7 from the gas 0.56 eV (77%) too low, the 5 splittings on the surface 0.29 eV (31%) too low and the 3 recombinations 0.28 eV (22%) too high. In rev-vdW-DF2, 29 differences between them of over 0.2 eV (0.87 on average) were 58% off, and 86% had the right sign. So rev-vdW-DF2 missed our pass mark (0.2 eV and 25%, with differences under 50% off and 85% right in sign). RPBE met it. Trends between faces are barely tested. No measured case had a halogen, a precursor or a large ligand, or was on Mo or a silicide.", "In all 26 whole reactions that were checked against tabulated enthalpies (of metal halides, carbonyls and RuO₄), all four methods put the way from the gaseous precursor to the film too far uphill, by a mean 1.6 to 1.9 eV a molecule (47% to 57% of the mean size). Their spread doesn't show this error, and how it's shared among the steps is unknown.", "A random 162 steps were searched again on PET-MAD alone, about three times as hard and from another seed. In rev-vdW-DF2 its top was over 0.1 eV lower (about 14% of a typical barrier) in 24, and that much higher in 11. Only 10 of the lower ones were converged saddles that lead to the products, and those were at most 0.5 eV lower.", "As a test of the program alone, VASP made r²SCAN+rVV10 single points on the same structures for 1099 steps of smaller fragments without spin. Its barriers differed from our DFT code's by a mean 0.004 eV (0.6% of their mean size), and by at most 0.03."], "outcome": "The top is a saddle that was converged on DFT's forces, with a negative curvature along its mode. DFT relaxations from its two sides gave the structures before and after it. Those could stop at 0.05 eV/Å, so either may be a shelf and no true minimum.", "top_above_the_reactants_eV": {"rev-vdW-DF2": 0.1, "r²SCAN+rVV10": 0.15, "optB88-vdW": 0.11, "RPBE": 0.1, "range": "0.05 eV, 43% of their mean size (0.05 eV without RPBE)"}, "reaction_energy_eV": {"rev-vdW-DF2": -0.19, "r²SCAN+rVV10": -0.17, "optB88-vdW": -0.19, "RPBE": -0.2, "range": "0.03 eV, 16% of their mean size (0.02 eV without RPBE)", "signs": "agree"}, "rates": {"about": "By transition-state theory, at kT/h over the highest in free energy of the top and the two sides, with no tunnelling, diffusion or count of equivalent paths. Where two fragments meet, a constant is per site, and is to be multiplied by both coverages. The adsorbate's atoms vibrate harmonically on a rigid slab, with imaginary modes and those under 50 cm⁻¹ raised to that, which understates the entropy of what is loosely bound.", "°C": [200, 300, 400], "forward": {"rev-vdW-DF2_zero_point_change_to_the_top_eV": -0.05, "rev-vdW-DF2_prefactor_over_the_top_at_300_°C_per_s": "1.2e+13", "log10_rate_constant_per_s": {"rev-vdW-DF2": [12.4, 12.6, 12.7], "r²SCAN+rVV10": [12.0, 12.2, 12.4], "optB88-vdW": [12.3, 12.5, 12.6], "RPBE": [12.4, 12.6, 12.7], "range": [0.4, 0.4, 0.3], "range_without_RPBE": [0.4, 0.4, 0.3]}}, "backward": {"rev-vdW-DF2_zero_point_change_to_the_top_eV": -0.02, "rev-vdW-DF2_prefactor_over_the_top_at_300_°C_per_s": "4.7e+12", "log10_rate_constant_per_s": {"rev-vdW-DF2": [9.8, 10.3, 10.7], "r²SCAN+rVV10": [9.5, 10.1, 10.5], "optB88-vdW": [9.7, 10.2, 10.6], "RPBE": [9.7, 10.2, 10.6], "range": [0.3, 0.2, 0.2], "range_without_RPBE": [0.3, 0.2, 0.2]}}}, "in_rev-vdW-DF2": {"apart": {"CoH(PF2)(PF3)2*": "Co to 2 Al and 1 Co; P to 2 Al and 2 Co; H to 1 Al and 1 Co", "Co(PF2)(PF3)2*": "Co to 2 Al and 1 Co; P to 1 Al and 2 Co", "H*": "H to 2 Co"}, "along_the_path": {"before": {"eV_against_the_top_on_the_structures_mesh": -0.1, "parting_Co1–H13_Å": 1.68, "bonded": "Co to 2 Al and 1 Co; P to 2 Al and 2 Co; H to 1 Al and 1 Co"}, "top": {"eV_against_the_top_on_the_structures_mesh": 0.0, "parting_Co1–H13_Å": 2.13, "bonded": "Co to 2 Al and 1 Co; P to 1 Al and 2 Co; H to 1 Al and 1 Co"}, "after": {"eV_against_the_top_on_the_structures_mesh": -0.19, "parting_Co1–H13_Å": 3.21, "bonded": "Co to 2 Al and 1 Co; P to 2 Al and 2 Co; H to 1 Al and 2 Co"}}, "at_the_top": {"bonds_to_the_slab_Å": {"Co1–Al(s)": [2.37, 2.43], "Co1–Co(s)": [2.67], "P11–Co(s)": [2.16, 2.51], "P11–Al(s)": [2.62], "H13–Co(s)": [1.64], "H13–Al(s)": [1.93]}, "own_bonds_Å": {"Co1–P3": 2.08, "F2–P3": 1.59, "P3–F4": 1.58, "P3–F5": 1.57, "Co1–P7": 2.09, "F6–P7": 1.58, "P7–F8": 1.59, "P7–F9": 1.59, "Co1–P11": 2.19, "F10–P11": 1.64, "P11–F12": 1.64}, "bader_charge_e": -1.47, "bader_charges_e": {"Co1": -0.51, "F2": -0.81, "P3": 2.36, "F4": -0.81, "F5": -0.78, "F6": -0.79, "P7": 2.31, "F8": -0.81, "F9": -0.8, "F10": -0.8, "P11": 1.17, "F12": -0.81}, "work_function_eV": {"clean": 5.01, "with_it": 5.47}, "d_band_centre_of_the_bonded_atoms_when_clean_eV": -0.72, "largest_move_of_a_slab_atom_Å": 0.21, "wavenumbers_cm-1": "590i 26 35 38 43 51 69 78 94 103 130 148 169 177 185 190 206 213 281 318 329 344 351 358 369 383 401 489 497 662 686 780 792 796 807 816 817 853 1317", "structure_Å": "Co1 0.00 0.00 1.76; F2 -0.87 -2.94 2.74; P3 0.02 -1.65 3.02; F4 1.39 -2.40 3.27; F5 -0.40 -1.46 4.53; F6 0.27 1.39 4.56; P7 0.77 1.44 3.07; F8 0.53 2.99 2.85; F9 2.33 1.51 3.38; F10 -2.80 -0.58 2.91; P11 -2.16 0.37 1.75; F12 -2.55 1.74 2.58; H13 1.91 -0.57 1.01; Al(s) 1.31 0.88 -0.09; Al(s) -0.98 -0.97 -0.17; Co(s) -1.02 1.58 -0.13; Co(s) -3.25 0.03 -0.09; Co(s) 1.38 -1.62 -0.12"}}, "notes": ["Whatever has over nine atoms other than H is in a wider cell than the rest. Each energy is taken against its own cell's clean slab."], "doubts": ["Some of these results are doubtful; see the notes after them."], "notes_on_the_results": {"doubts": ["CoH(PF2)(PF3)2* had the program's warning on its electronic state: unconfirmed nonmagnetic state.", "Co(PF2)(PF3)2* had the program's warning on its electronic state: unconfirmed nonmagnetic state."]}, "run_times": ["a search for a fragment's poses with the learned potential PET-MAD (125 atoms): 1,781 s on 16 vCPUs (Intel Xeon).", "a search for a step's saddles with the learned potential PET-MAD (125 atoms): 1,046 s on 16 vCPUs (AMD EPYC).", "rev-vdW-DF2 search for a saddle and its ends in our DFT code, with the learned potential PET-MAD choosing the steps, 2 runs (125 atoms): 738 to 1,491 s each on 16 vCPUs (AMD EPYC, Intel Xeon).", "rev-vdW-DF2 relaxation of a slab in our DFT code (112 atoms): 90 s on 16 vCPUs (AMD EPYC).", "rev-vdW-DF2 single point on a slab in our DFT code, with a search for lower electronic states, 3 runs (112 to 125 atoms): 39 to 3,388 s each on 16 vCPUs (AMD EPYC, Intel Xeon).", "r²SCAN+rVV10 single point on a slab in our DFT code, with a search for lower electronic states, 2 runs (112 to 125 atoms): 229 to 265 s each on 16 vCPUs (AMD EPYC, Intel Xeon).", "optB88-vdW single point on a slab in our DFT code, with a search for lower electronic states, 2 runs (112 to 125 atoms): 59 to 111 s each on 16 vCPUs (AMD EPYC, Intel Xeon).", "RPBE single point on a slab in our DFT code, with a search for lower electronic states, 2 runs (112 to 125 atoms): 37 to 42 s each on 16 vCPUs (AMD EPYC).", "searches for saddles and their ends with a learned potential, and not DFT (125 atoms): 17 s on one shared H100.", "rev-vdW-DF2 force constants of an adsorbate by finite differences in our DFT code, 3 runs (125 atoms): 815 to 1,141 s each on 16 vCPUs (AMD EPYC, Intel Xeon)."]}